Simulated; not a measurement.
{"formula": "Ca5Si2As6", "space_group": "Pbam", "property": "relaxed structure and formation energy", "method": {"name": "r²SCAN", "program": "dft", "known_error": "On compounds other than oxides and halides in our tests, it missed measured formation enthalpies by 0.06 eV per atom and volumes by 1.6% on average. Its competing phases and elements may have used any of our builds. Put on one zero, their energies agreed within 0.13 meV per atom in nine of ten, but about one magnetic run in fifty ended in another state."}, "notes": ["A learned potential took the relaxation's first steps, and DFT finished it. No distortion of lower symmetry was looked for, except any that an order of spins or orbitals brings, so the crystal may be unstable against one.", "The hull is built from a list of measured and predicted phases of these elements, in the same method. Most of those were relaxed by a learned potential and then loosely by DFT, which in a few left the potential's cell as it was.", "A label such as Ca1 counts that element's sites, in the structure's order.", "The formation energy is relative to fcc Ca, diamond Si and black As (not its usual form)."], "caution": "Some of these results are doubtful; see the notes after them.", "structure": {"cell": {"a": 11.229, "b": 13.882, "c": 3.967}, "sites": [["Ca", "2a", 0, 0, 0], ["Ca", "4g", 0.0721, 0.2455, 0], ["Ca", "4g", 0.1589, 0.5068, 0], ["Si", "4h", 0.1778, 0.7148, 0.5], ["As", "4g", 0.1825, 0.8233, 0], ["As", "4h", 0.0102, 0.6167, 0.5], ["As", "4h", 0.162, 0.0985, 0.5]], "relaxed_in": "r²SCAN", "before_relaxation": {"source": "a calculated one from the Alexandria database", "space_group": "Pbam", "cell": {"a": 11.306, "b": 13.941, "c": 4}, "sites": [["Ca", "2a", 0, 0, 0], ["Ca", "4g", 0.0706, 0.2473, 0], ["Ca", "4g", 0.1618, 0.5078, 0], ["Si", "4h", 0.1789, 0.7163, 0.5], ["As", "4g", 0.1831, 0.825, 0], ["As", "4h", 0.0125, 0.6133, 0.5], ["As", "4h", 0.1597, 0.0997, 0.5]]}}, "values": {"formation_energy_eV_per_atom": -1.035, "energy_above_hull_meV_per_atom": 46, "cohesive_energy_eV_per_atom": 3.88, "band_gap_eV": 0.15, "gap_is_direct": false, "least_direct_gap_eV": 0.29, "density_g_per_cm3": 3.79, "volume_Å3_per_atom": 23.78, "magnetic_order": "none", "dimensions_of_bonding": 3, "is_polar": false, "nearest_neighbours_Å": {"Si–As": 2.32, "Ca–As": 2.91}, "neighbours": {"Ca1": "6 As (4 at 3.02 and 2 at 3.20 Å) [CaAs₆ octahedron, angles 82 to 98°]", "Ca2": "6 As at 2.91 to 3.02 Å [CaAs₆ octahedron, angles 82 to 96°]", "Ca3": "7 As at 3.01 to 3.24 Å", "Si": "4 As (1 at 2.32, 1 at 2.42 and 2 at 2.49 Å) [SiAs₄ tetrahedron, angles 102 to 113°]", "As1": "2 Si at 2.49 Å (106° apart) and 4 Ca at 2.96 to 3.20 Å", "As2 and As3": "1 Si at 2.32 to 2.42 Å and 6 Ca at 2.91 to 3.24 Å"}, "shortest_distances_of_other_pairs_Å": {"Ca–Si": 3.46, "Ca–Ca": 3.5, "Si–Si": 3.97}, "lowest_mixture_of_other_formulas": [{"formula": "Ca3Si2As4", "space_group": "P2_1/c", "share_of_atoms": 0.692, "formation_energy_eV_per_atom": -0.988, "structure_is_from": "the Materials Project"}, {"formula": "CaAs", "space_group": "P-62m", "share_of_atoms": 0.308, "formation_energy_eV_per_atom": -1.288, "structure_is_from": "the Materials Project"}], "energy_above_that_mixture_meV_per_atom": 46}, "notes_on_the_results": {"notes": ["With a gap as narrow as this crystal's, r²SCAN can put the wrong valley lowest, as it does in Ge.", "Through its 6 As, Ca1 shares faces with 4 Ca, edges with 2 Ca, and corners with 10 Ca (Ca–As–Ca 122 to 151°) and 8 Si. Through its 6 As, Ca2 shares faces with 2 Ca, edges with 4 Ca and 4 Si, and corners with 12 Ca (Ca–As–Ca 122 to 164°). Through its 7 As, Ca3 shares faces with 5 Ca, edges with 4 Ca and 2 Si, and corners with 9 Ca and 4 Si. Through its 4 As, Si shares edges with 6 Ca, and corners with 8 Ca and 2 Si (Si–As–Si 106°).", "Another structure of this formula, one built by analogy with a form of Ca₅Sn₂As₆, in space group Pbam too but with its atoms arranged differently, lies 20 meV per atom below the crystal. That structure has a formation energy of −1.055 eV per atom and 23.8 Å³ per atom, and is listed with 26 atoms in its primitive cell. On its own mesh of k-points, that structure's gap is 0.5 eV in r²SCAN (a full calculation, which looks between those k-points, may find it up to 1 eV narrower, or closed).", "No moments survive from a start with parallel spins.", "The band gap is indirect, from the zone-boundary point k = (0.5, 0.5, 0) to Γ. The least direct gap lies at a point near k = (0.11, 0, 0). Here k is in the reciprocal axes of the conventional cell.", "In r²SCAN, a gap as narrow as this crystal's is often half the real one, or less."]}, "run_times": {"relaxation_and_ground_state": ["The learned potential PET-MAD, first guess at the structure, which DFT may not use (26 atoms): 16 s on 4 vCPUs (AMD EPYC).", "r²SCAN single point, 3 runs (26 atoms, 20 k-points): from 17 s (light settings) to 47 s (spin-polarised) on 4 vCPUs (AMD EPYC), summing to 91 s.", "r²SCAN single point (26 atoms, 72 k-points): 20 s on 16 vCPUs (AMD EPYC).", "r²SCAN relaxation (26 atoms, 40 k-points, 5 steps): 22 s on 16 vCPUs (AMD EPYC).", "r²SCAN single point with band energies, 2 runs (26 atoms, 48 k-points): 18 s (bands at 18 k-points) and 38 s (bands at 75 k-points) on 16 vCPUs (AMD EPYC).", "Together these used 33 vCPU-minutes."]}}